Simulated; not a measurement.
{"formula": "PdPtSi", "space_group": "P-62m", "property": "optical response and colour of a metal", "method": {"name": "r²SCAN", "program": "dft", "known_error": "In our tests on 21 metals, its reflectance near 633 nm missed the measured one by 4 percentage points in the median, but by 19 to 28 in copper, TiN and AuAl₂, and in an earlier test by 38 in VN."}, "notes": ["The spectrum is that of independent particles, without local fields or spin–orbit coupling. The free electrons' damping isn't calculated, but taken as 0.1 eV. The transitions between bands are smeared by 0.1 eV, and their lifetimes, which would smooth peaks and dips, are left out.", "A reflectance is a flat surface's at normal incidence, and the colour is that of its mirror reflection in daylight. They and ε are means over polarisations. The film is free-standing and has that mean ε, and the sunlight is AM1.5G. The sphere is far smaller than the wavelength, and a value for a range is a mean over photon energy.", "The lowest plasmon is taken as the first energy at which ε₁ rises through zero with an ε₂ under 2, or under 5 if that zero is sharp. The strongest peak of energy loss can lie far higher. Over 8 eV ε₁ often grazes zero, so the plasmon can be many eV wide, and another zero could have counted. Its energy hasn't been tested against measurement."], "caution": "The crystal's structure or ground state is in some doubt; see the notes after the results.", "values": {"unscreened_plasma_energy_of_free_electrons_eV": 3.86, "least_unscreened_plasma_energy_over_polarisations_eV": 3.65, "polarisation_of_plasmon_and_onset": "along c", "lowest_plasmon_eV": 16.76, "interband_onset_eV": null, "reflectance_percent": {"450 nm": 51, "550 nm": 50, "633 nm": 62, "650 nm": 62}, "permittivity_at_633_nm": {"ε1": -6.1, "ε2": 25}, "interband_ε2": {"0.5 eV": 25, "0.75 eV": 7.1, "1 eV": 14, "1.25 eV": 29, "1.5 eV": 32, "2 eV": 22, "3 eV": 14, "5 eV": 8.1}, "plasmonic_quality_−ε1/ε2_at_633_nm": 0.24, "colour_CIELAB": {"L*": 78, "a*": 7, "b*": 3, "C*": 8}, "sunlight_absorbed_by_an_opaque_piece_percent": 45, "daylight_through_a_10_nm_film_percent": 26, "width_of_hyperbolic_range_eV": 0.03, "absorption_of_a_small_sphere_in_water_um2_per_um3": {"400 to 700 nm": 15, "700 to 1350 nm": 3.3}, "mean_interband_ε2_from_800_to_2500_nm": 20}, "structure": {"cell": {"a": 6.395, "c": 3.661}, "sites": [["Pd", "3f", 0.3936, 0, 0], ["Pt", "3g", 0.7332, 0, 0.5], ["Si", "1a", 0, 0, 0], ["Si", "2d", "1/3", "2/3", 0.5]], "relaxed_in": "r²SCAN", "starting_structure": "a guess, made by putting other elements into another crystal's structure, and relaxing or resizing it with learned potentials"}, "ground_state": {"method": "r²SCAN", "program": "dft", "energy_above_hull_meV_per_atom": 13, "magnetic_order": "none"}, "notes_on_the_results": {"notes": ["The free electrons' plasma energy is 3.86 eV (3.7 across c and 4.2 along c). The plasmon is given for light polarised along c, where the crystal conducts best. That polarisation's ε₁ first rises through zero at 0.93 eV, but with an ε₂ of 13 that is too damped to count as a plasmon. The lowest zero that is sharp, or has little loss, is the plasmon at 16.76 eV.", "Up to 8 eV, the mean ε₂ of the transitions between bands has a local peak of 36 at 1.7 eV. For light polarised along c, the ε₂ of the transitions between bands is already over 1 at 0.3 eV, the lowest energy that is looked at, so no onset is given. A clear window, in which it stays under 1 just above the plasmon, is looked for only where the plasmon lies under 5 eV.", "At 633 nm, depending on the polarisation, it reflects 59% across c and 68% along c, a contrast of 9 points.", "The absorption of a small sphere of it in water has no strong, clear peak between 0.5 and 5 eV, but rises to 49 μm² per μm³ by 5 eV. The sphere's plasmon needs ε₁ near −3.5 and a small ε₂.", "From 2.96 eV to 3.79 eV, ε₁ is negative for one polarisation and positive for another, and that is the widest of several such stretches. But to count as hyperbolic it has to be larger in size than ε₂ in both, and no such range is 0.05 eV wide. Within that stretch it comes nearest at 3.48 eV, where ε is −2.0 + 12i across c and 1.6 + 8.8i along c.", "The remaining notes are on the crystal's structure and ground state.", "The crystal lies 13 meV per atom above another structure of this formula, one built by analogy with a form of ScPtSi, in space group Pnma."]}, "run_times": {"this_property": ["r²SCAN single point with independent-particle optics (9 atoms, 588 k-points, 133 bands, k·p interpolation between the k-points): 89 s on 4 vCPUs (AMD EPYC)."]}}